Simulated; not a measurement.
{"formula": "Ag2CdSiSe3S", "space_group": "Cm", "property": "point defect", "of": {"defect": "Se on S's site"}, "method": {"name": "r²SCAN+rVV10 supercell at one k-point, searched from several starting structures in PBEsol, corrected for its size, and set against HSE06's band edges", "program": "VASP 6.6.1, with our DFT code for the band edges and the permittivity, and pydefect 0.10.1 for the correction", "known_error": "This sort of defect wasn't checked systematically, but donors' levels deeper than 0.1 eV were 0.4 eV from measured ones on average, and anion vacancies' 0.6 eV; formation energies were 0.5 eV off for Schottky and Frenkel pairs, nearly all in halides, and a like calculation of neutral oxygen vacancies was 0.8 eV off."}, "notes": ["Charges from +2 to −2 were calculated, in a supercell of 48 atoms whose images lie 10.8 Å apart. There, at one mean-value k-point, away from Γ, VASP relaxed 15 defect structures with PBEsol, and then, with r²SCAN+rVV10, the best at each charge that the defect held. A relaxation stops, often at its first step in the second functional, once it is predicted to gain under 4 meV more in the first or 8 meV in the second, and that gain is counted. One that runs out of steps may have up to 50 meV left. The size correction (after Kumagai and Oba) uses a static permittivity of 8.9 to 10.6 by axis.", "An electron that might trap itself beside it wasn't sought. Only the nearest neighbours are listed, so longer bonds may be left out.", "The remaining notes are on the crystal's structure and ground state.", "r²SCAN+rVV10 puts Cu's and Ag's filled d levels too high, so such a compound's gap is typically 0.6 to 1.1 eV too narrow, and can close."], "caution": "Some of these results are doubtful; see the notes after them.", "structure": {"cell": {"a": 8.05, "b": 8.149, "c": 7.134, "beta": 123.69}, "sites": [["Ag", "4b", 0, 0.2303, 0], ["Cd", "2a", 0.5122, 0, 0.4839], ["Si", "2a", 1.0114, 0, 0.4836], ["Se", "2a", 0.6703, 0, 0.2408], ["Se", "4b", 0.1157, 0.2221, 0.7178], ["S", "2a", 0.1257, 0, 0.2758]], "relaxed_in": "r²SCAN+rVV10", "starting_structure": "a calculated one from the Open Quantum Materials Database"}, "values": {"stable_charges": null, "transition_levels": null, "formation_energy_with_fermi_level_at_valence_band_top_eV": null, "formation_energy_with_fermi_level_in_mid_gap_eV": null}, "ground_state": {"method": "r²SCAN+rVV10", "program": "our DFT code", "energy_above_hull_meV_per_atom": 43, "magnetic_order": "none"}, "notes_on_the_results": {"notes": ["The band edges are HSE06's, by our DFT code, 1.5 eV apart. Aligned by the mean electrostatic potential, HSE06's valence-band top lies 0.39 eV below r²SCAN+rVV10's, and its conduction-band bottom 0.25 eV above r²SCAN+rVV10's, whose gap is 0.88 eV with the supercell's settings. Unless it is said below, a deep level stays put while those edges move, so its depth changes by that edge's shift.", "The defect's levels aren't settled, since at a charge of −2 the whole cell rearranged. Started from the same rearrangement, the perfect supercell gains nothing that matters in PBEsol, so the rearrangement is the defect's own, and reaches too far for this cell.", "The study goes on without counting those runs of the defect, so none of the numbers below is settled. That leaves no calculated state at a charge of −2, though one there may be stable. It may lie far lower, so any formation energy below may be far too high, and any charge beyond those that were calculated is a guess. The states that are counted give no level in the gap.", "At a charge of 0, it has 1 Si at 2.28 Å, 2 Ag at 2.58 Å and 1 Cd at 2.68 Å, where S had 1 Si at 2.14 Å, 2 Ag at 2.49 Å and 1 Cd at 2.60 Å.", "Formation energy, not settled: −0.10 eV with the Fermi level in mid-gap (−0.10 eV at the valence-band top and −0.10 eV at the conduction-band bottom), under the conditions of growth that favour the defect most, with chemical potentials, counted from the elements at 0 K, of −0.01 eV for Se and −0.39 eV for S, in equilibrium with solid SiS₂ from the Materials Project and solid SiSe₂ (structure by analogy). Under the conditions that favour it least, it costs 0.09 eV more. Where the energy is below zero, the defect would form until it had moved the Fermi level. These energies put the crystal 43 meV per atom above its competing phases of other formulas, so it is taken as level with them, which narrows the chemical potentials' range or fixes them.", "At a charge of −2 at least one starting structure didn't settle, or rearranged the whole cell, and is left out.", "These further numbers aren't settled. A state at a charge of −2 isn't counted, since the whole cell rearranged. If it is counted, then by r²SCAN+rVV10's own states, at 0 and −2, the uncounted state at a charge of −2 misses being stable by 0.70 eV."]}, "run_times": {"this_property": ["Our DFT code, r²SCAN single point, 2 runs (8 atoms): 14 s (60 k-points) and 16 s (200 k-points) on 4 vCPUs.", "Our DFT code, r²SCAN single point with band energies, 3 runs (8 atoms): from 15 s (128 k-points, bands at 10 k-points) to 46 s (128 k-points, bands at 173 k-points) on 4 vCPUs, summing to 81 s.", "Our DFT code, HSE06 single point with band energies (8 atoms, 75 k-points, bands at 2 k-points): 1.7 min on 16 vCPUs (AMD EPYC).", "Our DFT code, r²SCAN DFPT Γ-point phonons, permittivity and Born charges with their ground state (8 atoms, 128 k-points, 432-point k-mesh for the density and further k-points of its own for the field's response): 2.0 min on 16 vCPUs (AMD EPYC).", "pydefect, finite-size charge corrections, 13 runs: 3 s each on 4 vCPUs (AMD EPYC), summing to 39 s.", "Its runs, timed or not, include those on the perfect crystal, and any on an element, but not those behind its hull of competing phases."]}}